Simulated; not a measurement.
{"property": "hyperfine couplings of a paramagnetic defect, as ESR and ENDOR would see them", "host": "4H-SiC", "formula": "SiC", "defect": "P on a site of C next to a vacancy of C", "symbol": "P_C–v_C", "charge": 0, "spin_S": "1/2", "lies_on": "the hexagonal site of C and the quasi-cubic site of C", "method": "Every coupling is calculated by DFT, and not measured, in the plane-wave PAW program VASP 6.6.1 (a patched build), with the tensors as in Szász, Hornos, Marsman and Gali (Phys. Rev. B 88, 075202). Each is under its method's name: the screened hybrid HSE06; DD-PBE0, an unscreened hybrid with a share of 1/ε∞ = 0.151 of exact exchange (with ε∞ from r²SCAN in our DFT code); the meta-GGA r²SCAN; or the GGA PBEsol. With less exact exchange a trapped carrier tends to spread further. The cell has 160 sites, on r²SCAN's lattice from our DFT code, with the Γ point alone, a cutoff of 400 eV and the PAW files C, P_GW and Si_GW. The starting structure and the spin came from an earlier search over sites, shapes and spins, in r²SCAN and HSE06 in our DFT code. HSE06 relaxed it at that spin, aiming at forces under 0.05 eV/Å. Each method was then made self-consistent at that one structure and spin, from HSE06's orbitals. To show the one k-point's error, which is probably smaller in the hybrids, PBEsol was also run on a 2×2×2 Monkhorst–Pack mesh. The contact term includes VASP's perturbative term for the core's polarisation at C, which VASP finds with a GGA's potential in every method. It leaves out the frozen core's polarisation at P and Si. The calculation is scalar-relativistic, with no spin–orbit coupling, and so has no g shift and no orbital term. It has no vibrations either. Nuclear spins, moments and abundances are from EasySpin's table, after Stone (IAEA INDC(NDS)-0658 and 0650).", "lab_check": "For nuclei other than transition-metal guests' own, the method passed its check against 73 measured couplings of 45 centres: HSE06's median error in a coupling's size was 7%, with 65 within 30%. DD-PBE0's was 7%, r²SCAN's 10% and PBEsol's 19%. HSE06's median error in 16 measured quadrupole couplings' sizes was 8%, and 58 of 71 centres had the point group of their source's model. Signs weren't checked, and many of the measured values were read from abstracts or from others' tables. Another 8 measured centres have no finished calculation.", "known_error": "In tests in HSE06 on a few centres, the largest coupling of the atom with the most spin changed by up to 7% in a cell twice as large (5 centres, in SiC, AlN, Si₃N₄ and HfO₂), by up to 3% with a higher cutoff and finer grids (9 centres), and by under 1% when relaxed further (10). In the first two of those tests, weaker couplings changed by up to 11% and 6%. All of those were at the Γ point. For five more centres in smaller cells of InGaZnO₄, In₂O₃ and ZnO, three of them at a mean-value point, the higher cutoff and finer grids changed none by over 4%. In narrower gaps the spin reaches further, and the errors are larger: for Se⁺ in Si, in PBEsol, 512 sites on a mesh changed the nearest Si's coupling by about 20%, and a weaker one by over a factor of two. Each PAW file was tested on a few small radicals or free ions, against all-electron X2C in PySCF in the same functional, with the coupling's operator by our own code. Each isotope below has VASP's error in a for the worst test with s-like spin, and for the worst with pure p or d spin, whose a comes from polarisation alone, where there was such a test. Those errors are percentages of the all-electron HSE06 value, and a positive one lies on the side away from zero. With p or d spin, much of r²SCAN's and PBEsol's difference from HSE06 in a is this error in the core's treatment, so b and the atoms' spins compare the functionals more fairly. The field gradients weren't tested in that way. Quadrupole couplings of B, Zn, Ga, Ge and In may be somewhat off. Searching 61 defects again, with three times the random moves, found a lower state at 7 of their 183 stable charges (4%).", "definitions": "Couplings are for H = S·A·I, with the state's whole spin S, and include the sign of the isotope's magnetic moment. The isotropic part a is the contact term. The axial part b is half of the dipolar principal value of largest size, so an axial tensor has a + 2b along its axis and a − b across it. At g = 2, 28.0 MHz splits a line by 1 mT. Vzz is the electric field gradient's principal value of largest size, and η is |Vxx − Vyy|/|Vzz|. In the methods other than HSE06, b and Vzz are from the principal values whose axes lie nearest to HSE06's. An atom's spin is the net spin, in electrons, of all the space that is nearer to it than to any other atom, so a vacancy's is shared among its neighbours. The parts by angular momentum are those within its PAW sphere, which misses much of a diffuse orbital and can take in some of a neighbour's. Places are in Å from the defect's middle. They and the axes are in the Cartesian frame of the primitive cell below. A small v is a vacancy.", "notes": ["In the search this charge was never the lowest, at any Fermi level in the gap, so it would be seen only out of equilibrium, as after light or irradiation."], "structure_in_HSE06": {"in_words": "One P lies on a 4-fold site of C, with 4 Si at 2.14 to 2.26 Å. A 4-fold site of C is empty, 2.89 Å from the P. Of the host's other atoms, these have drawn together: Si–Si from 3.08 to 2.37 Å.", "atoms_as_element_x_y_z_spin": ["P -0.73 -0.42 1.17 0.01", "Si -0.53 -0.30 -1.07 0.11", "Si 0.73 2.16 -0.48 0.23", "Si 2.24 -0.45 -0.48 0.23", "Si 0.56 0.32 -3.09 0.03", "Si 0.95 0.54 2.09 0.00", "Si -0.79 -2.42 2.02 0.00", "Si -2.49 0.53 2.02 0.00"]}, "spin_on_all_atoms_by_element": {"HSE06": {"C": 0.32, "P": 0.01, "Si": 0.68}, "DD-PBE0": {"C": 0.32, "P": 0.01, "Si": 0.67}, "r²SCAN": {"C": 0.32, "P": 0.01, "Si": 0.68}, "PBEsol": {"C": 0.34, "P": 0.01, "Si": 0.65}, "PBEsol on the mesh": {"C": 0.32, "P": 0.01, "Si": 0.67}}, "isotopes": {"³¹P": {"I": "1/2", "γ/2π_MHz/T": 17.251, "natural_abundance_percent": 100.0, "tests_on_radicals": {"with s-like spin": {"all_electron_a_in_HSE06_MHz": 1159, "VASP's_error_percent": {"HSE06": 2, "r²SCAN": -4, "PBEsol": 3}}, "with pure p spin": {"all_electron_a_in_HSE06_MHz": 131, "VASP's_error_percent": {"HSE06": 14, "r²SCAN": -21, "PBEsol": 31}}, "VASP's_error_in_b_in_HSE06_percent": -1}}, "²⁹Si": {"I": "1/2", "γ/2π_MHz/T": -8.465, "natural_abundance_percent": 4.6832, "tests_on_radicals": {"with s-like spin": {"all_electron_a_in_HSE06_MHz": -416, "VASP's_error_percent": {"HSE06": 1, "r²SCAN": -5, "PBEsol": 2}}, "with pure p spin": {"all_electron_a_in_HSE06_MHz": -145, "VASP's_error_percent": {"HSE06": 3, "r²SCAN": -15, "PBEsol": 8}}, "VASP's_error_in_b_in_HSE06_percent": -1}}, "¹³C": {"I": "1/2", "γ/2π_MHz/T": 10.708, "natural_abundance_percent": 1.07, "tests_on_radicals": {"with s-like spin": {"all_electron_a_in_HSE06_MHz": 288, "VASP's_error_percent": {"HSE06": 1, "r²SCAN": 9, "PBEsol": 5}}, "with pure p spin": {"all_electron_a_in_HSE06_MHz": 83.2, "VASP's_error_percent": {"HSE06": 5, "r²SCAN": 40, "PBEsol": 19}}, "VASP's_error_in_b_in_HSE06_percent": 3}}}, "about_the_shells": "No symmetry was imposed on the runs. The approximate point group has those of the crystal's operations that keep the nearby atoms within 0.07 Å (0.2 Å in a flexible network, if its bonds match), and the main spins and their couplings within 15%, in HSE06 or on a mesh if one was run. Spins and tensors are averaged over it, since the supercell and its k-point often have less symmetry than the defect. Where they split like nuclei by more than that, the group found is too low. A shell is the nuclei of one element that lie about as far from the defect's middle and whose principal values match within about 5% of the largest, by symmetry or by chance. Its values are their mean, and its place, neighbours and axis are those of one of them. Only the defect's own atoms, those with the most spin and the most strongly coupled are given, and none that lies nearly as close to the defect's image in the next cell. The values are for one frozen structure, whose spin can be gathered on fewer atoms than ESR finds. A real centre that hops or tunnels between like distortions shows their average, and one on another of the host's sites may differ.", "approximate_point_group": "Cs", "shells": [{"nucleus": "³¹P", "count": 1, "role": "the defect's own", "place_Å": "-0.73 -0.42 1.17", "from_the_nearest_atom_with_the_most_spin_Å": 3.4, "neighbours": "4 Si at 2.14 to 2.26 Å", "spin_on_each_atom": {"HSE06": 0.006, "DD-PBE0": 0.007, "r²SCAN": 0.006, "PBEsol": 0.009, "PBEsol on the mesh": 0.008}, "spin_in_its_sphere_in_HSE06": {"s": -0.001, "p": -0.003, "d": 0.002}, "isotropic_a_MHz": {"HSE06": -27.0, "DD-PBE0": -23.8, "r²SCAN": -17.0, "PBEsol": -20.7, "PBEsol on the mesh": -18.0}, "axial_b_MHz": {"HSE06": -1.34, "DD-PBE0": -1.2, "r²SCAN": -0.99, "PBEsol": -1.07, "PBEsol on the mesh": -0.97}, "principal_values_in_HSE06_MHz": [-29.6, -25.7, -25.5], "axis_of_b_in_HSE06": "0.14 0.08 0.99"}, {"nucleus": "²⁹Si", "count": 2, "role": "the one with the most spin in HSE06", "place_Å": "0.73 2.16 -0.48", "neighbours": "3 C at 1.90 to 1.92 Å", "spin_on_each_atom": {"HSE06": 0.228, "DD-PBE0": 0.222, "r²SCAN": 0.227, "PBEsol": 0.206, "PBEsol on the mesh": 0.207}, "spin_in_its_sphere_in_HSE06": {"s": 0.03, "p": 0.083, "d": 0.004}, "isotropic_a_MHz": {"HSE06": -269, "DD-PBE0": -254, "r²SCAN": -287, "PBEsol": -227, "PBEsol on the mesh": -244}, "axial_b_MHz": {"HSE06": -28.4, "DD-PBE0": -27.5, "r²SCAN": -28.3, "PBEsol": -25.0, "PBEsol on the mesh": -24.2}, "principal_values_in_HSE06_MHz": [-326, -243, -238], "axis_of_b_in_HSE06": "0.12 0.94 0.32"}, {"nucleus": "¹³C", "count": 2, "place_Å": "-0.80 3.10 -1.17", "from_the_nearest_atom_with_the_most_spin_Å": 1.92, "neighbours": "4 Si at 1.88 to 1.92 Å", "spin_on_each_atom": {"HSE06": 0.073, "DD-PBE0": 0.072, "r²SCAN": 0.074, "PBEsol": 0.071, "PBEsol on the mesh": 0.061}, "spin_in_its_sphere_in_HSE06": {"s": 0.006, "p": 0.038}, "isotropic_a_MHz": {"PBEsol": 26.5, "PBEsol on the mesh": 38.0}, "core's_part_of_a_in_HSE06_MHz": -7.48, "axial_b_MHz": {"HSE06": 7.26, "DD-PBE0": 7.28, "r²SCAN": 7.53, "PBEsol": 7.16, "PBEsol on the mesh": 5.23}, "principal_values_in_HSE06_MHz": [48.6, 27.0, 26.6], "axis_of_b_in_HSE06": "-0.55 0.83 -0.08"}, {"nucleus": "¹³C", "count": 2, "place_Å": "-0.76 -2.23 -1.24", "from_the_nearest_atom_with_the_most_spin_Å": 3.58, "neighbours": "4 Si at 1.87 to 1.95 Å", "spin_on_each_atom": {"HSE06": 0.032, "DD-PBE0": 0.032, "r²SCAN": 0.033, "PBEsol": 0.032, "PBEsol on the mesh": 0.033}, "spin_in_its_sphere_in_HSE06": {"s": 0.004, "p": 0.017}, "isotropic_a_MHz": {"HSE06": 22.6, "DD-PBE0": 21.9, "r²SCAN": 25.6, "PBEsol": 20.5, "PBEsol on the mesh": 21.1}, "core's_part_of_a_in_HSE06_MHz": -3.01, "axial_b_MHz": {"HSE06": 3.19, "DD-PBE0": 3.2, "r²SCAN": 3.27, "PBEsol": 3.14, "PBEsol on the mesh": 3.21}, "principal_values_in_HSE06_MHz": [29.0, 19.5, 19.2], "axis_of_b_in_HSE06": "0.07 0.94 0.32"}, {"nucleus": "²⁹Si", "count": 1, "place_Å": "-0.53 -0.31 -1.07", "from_the_nearest_atom_with_the_most_spin_Å": 2.83, "neighbours": "2 C at 1.95 Å, 1 P at 2.26 Å and 1 Si at 2.37 Å", "spin_on_each_atom": {"HSE06": 0.114, "DD-PBE0": 0.113, "r²SCAN": 0.115, "PBEsol": 0.109, "PBEsol on the mesh": 0.106}, "spin_in_its_sphere_in_HSE06": {"s": -0.001, "p": 0.007, "d": 0.021}, "isotropic_a_MHz": {"HSE06": 7.69, "DD-PBE0": 6.63, "r²SCAN": 9.85, "PBEsol": -2.04, "PBEsol on the mesh": -0.89}, "axial_b_MHz": {"HSE06": -4.06, "DD-PBE0": -4.1, "r²SCAN": -4.84, "PBEsol": -3.97, "PBEsol on the mesh": -3.52}, "principal_values_in_HSE06_MHz": [13.0, 10.5, -0.44], "axis_of_b_in_HSE06": "-0.50 0.87 0.00"}, {"nucleus": "²⁹Si", "count": 2, "caution": "Some of these results are doubtful; see the notes after them.", "place_Å": "-0.80 4.87 -0.54", "from_the_nearest_atom_with_the_most_spin_Å": 3.11, "neighbours": "4 C at 1.88 to 1.90 Å", "spin_on_each_atom": {"HSE06": 0.013, "DD-PBE0": 0.014, "r²SCAN": 0.014, "PBEsol": 0.014, "PBEsol on the mesh": 0.022}, "spin_in_its_sphere_in_HSE06": {"s": 0.001, "p": 0.005, "d": 0.004}, "isotropic_a_MHz": {"HSE06": -8.05, "DD-PBE0": -8.19, "r²SCAN": -11.1, "PBEsol": -8.64, "PBEsol on the mesh": -30.6}, "axial_b_MHz": {"HSE06": -2.38, "DD-PBE0": -2.37, "r²SCAN": -2.42, "PBEsol": -2.33, "PBEsol on the mesh": -2.16}, "principal_values_in_HSE06_MHz": [-12.8, -5.91, -5.43], "axis_of_b_in_HSE06": "0.00 0.95 0.30", "notes_on_the_results": {"caution": ["Between the one k-point and the mesh, PBEsol differs by over a third in this shell's largest hyperfine coupling, so every method is rough there."]}}, {"nucleus": "²⁹Si", "count": 2, "place_Å": "5.35 -0.46 -0.54", "from_the_nearest_atom_with_the_most_spin_Å": 3.11, "neighbours": "4 C at 1.88 to 1.89 Å", "spin_on_each_atom": {"HSE06": 0.006, "DD-PBE0": 0.006, "r²SCAN": 0.006, "PBEsol": 0.007, "PBEsol on the mesh": 0.007}, "spin_in_its_sphere_in_HSE06": {"s": 0.001, "p": 0.002, "d": 0.001}, "isotropic_a_MHz": {"HSE06": -9.71, "DD-PBE0": -10.0, "r²SCAN": -9.99, "PBEsol": -11.1, "PBEsol on the mesh": -10.0}, "axial_b_MHz": {"HSE06": -0.75, "DD-PBE0": -0.76, "r²SCAN": -0.74, "PBEsol": -0.78, "PBEsol on the mesh": -0.76}, "principal_values_in_HSE06_MHz": [-11.2, -8.99, -8.92], "axis_of_b_in_HSE06": "-0.57 0.71 -0.41"}, {"nucleus": "¹³C", "count": 2, "place_Å": "0.77 2.27 1.41", "from_the_nearest_atom_with_the_most_spin_Å": 1.9, "neighbours": "4 Si at 1.86 to 1.90 Å", "spin_on_each_atom": {"HSE06": 0.015, "DD-PBE0": 0.015, "r²SCAN": 0.013, "PBEsol": 0.016, "PBEsol on the mesh": 0.017}, "spin_in_its_sphere_in_HSE06": {"s": 0.001, "p": 0.005}, "isotropic_a_MHz": {"HSE06": 5.0, "DD-PBE0": 4.91, "r²SCAN": 5.73, "PBEsol": 4.77, "PBEsol on the mesh": 4.79}, "core's_part_of_a_in_HSE06_MHz": -1.13, "axial_b_MHz": {"HSE06": 1.67, "DD-PBE0": 1.66, "r²SCAN": 1.63, "PBEsol": 1.62, "PBEsol on the mesh": 1.75}, "principal_values_in_HSE06_MHz": [8.33, 3.52, 3.15], "axis_of_b_in_HSE06": "0.10 0.76 0.64"}], "agreement_between_methods": {"about": "Each is against HSE06. The overlap is 1 − Σ|s − s′|/Σ(|s| + |s′|) over all atoms, and is 1 where their spins are the same. The counts and the mean are over the shells above that have a principal value of 5 MHz or more in HSE06, and the mean is of the changes' sizes, in the principal value whose axis lies nearest to that of HSE06's largest.", "DD-PBE0": {"overlap_of_the_atoms'_spins": 0.99, "shells_with_the_same_sign_of_a": "8 of 8", "same_strongest_shell": true, "mean_change_in_the_largest_principal_value_percent": 4}, "r²SCAN": {"overlap_of_the_atoms'_spins": 0.99, "shells_with_the_same_sign_of_a": "8 of 8", "same_strongest_shell": true, "mean_change_in_the_largest_principal_value_percent": 15}, "PBEsol": {"overlap_of_the_atoms'_spins": 0.95, "shells_with_the_same_sign_of_a": "7 of 8", "same_strongest_shell": true, "mean_change_in_the_largest_principal_value_percent": 19}}, "host_crystal": {"space_group": "P6_3mc", "primitive_cell_Å": ["3.0779 0.0000 0.0000", "-1.5390 2.6655 0.0000", "0.0000 0.0000 10.0772"], "supercell_matrix": [[0, 4, 0], [2, -1, -1], [-5, -2, 0]], "nearest_image_Å": 12.3}, "run_times": ["a rough start in PBEsol or PBEsol+U, an HSE06 relaxation, and the couplings in HSE06 and then in the three other methods, and in PBEsol on a mesh, in VASP (159 atoms): 3,935 s on 16 vCPUs (AMD EPYC)."]}